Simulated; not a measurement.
{"formula": "SrRhO3", "space_group": "I4/mcm", "property": "orbital make-up of the electronic states", "method": {"name": "r²SCAN, with Löwdin's projections of the states", "program": "our DFT code", "known_error": "In our tests on 61 crystals, our DFT code and VASP agreed within 0.05 eV on a centre and 1 point on a share nine times in ten, but another choice of orbitals often changes a share by 10 to 60% of itself, and typically moves a centre by 0.1 eV, or by 0.3 for an early metal's d and 0.7 for a metal's p."}, "notes": ["Our DFT code projects the states on free atoms' orbitals, made orthogonal by Löwdin's method, and our own script averages over energy, so counts and shares are approximate.", "A shell's centre is the mean energy of the middle 80% of its filled states, over all its element's atoms, and its marks are the means around their 10% and 90% points. Its count includes its share of the bonds, so a formally empty shell has one too.", "What a shell has below the lowest energy that is counted, as in the 2s bands of N, O and F, is left out, so its count can be short.", "Energies are from the Fermi level, and states are counted down to −12 eV. A shell may have gaps between its marks, so its centre is a mean and needn't be a level. Weight in a distant band can pull a mark far out, and the centre too.", "Densities of states are of both spins, and are converged to about 5%, except beside narrow peaks and in dips. Those at the Fermi level are averaged over about 0.1 eV, so beside a steep edge they take in its tail.", "The rest of the states lies in shells that aren't named, such as most elements' outer s, or in no orbital, as between the atoms. Most metals' empty p shells aren't projected on, so their neighbours' counts and shares take in part of that weight.", "The empty d shell of Sr is projected on for the shares, and not for the counts.", "The d shell of Sr is wide enough to take in part of the neighbours' states, so its weight at the Fermi level can be too high.", "The remaining notes are on the crystal's structure and ground state.", "Without a U, r²SCAN can turn an insulating oxide or halide with moments into a metal.", "r²SCAN can give a metal moments that are too large, or that the real one lacks, and can choose the wrong order."], "caution": "The crystal's structure or ground state is in some doubt; see the notes after the results.", "values": {"filled_shells": {"Rh 4d": {"electrons_per_atom": 7.0, "centre_eV": -3.67, "lower_mark_eV": -6.6, "upper_mark_eV": -0.4}, "O 2p": {"electrons_per_atom": 5.0, "centre_eV": -3.46, "lower_mark_eV": -6.3, "upper_mark_eV": -0.9}}, "states_at_the_fermi_level_per_eV_per_atom": 0.33, "mean_states_per_eV_per_atom_in_ranges_from_the_fermi_level": {"−1.5 to 0 eV": 0.62, "−0.3 to 0 eV": 0.45, "0 to 0.3 eV": 0.36, "0 to 1.5 eV": 0.27}, "shares_at_the_fermi_level_percent": {"Rh 4d": 52, "O 2p": 43, "Sr 4d": 3, "the rest": 2}, "states_at_the_fermi_level_per_eV_per_atom_of_its_element": {"Sr 4d": 0.047, "Rh 4d": 0.86, "O 2p": 0.23}}, "structure": {"cell": {"a": 5.528, "c": 7.928}, "sites": [["Sr", "4b", 0, 0.5, 0.25], ["Rh", "4c", 0, 0, 0], ["O", "4a", 0, 0, 0.25], ["O", "8h", 0.1938, 0.6938, 0]], "relaxed_in": "r²SCAN", "starting_structure": "a calculated one from the Materials Project"}, "ground_state": {"method": "r²SCAN", "program": "our DFT code", "energy_above_hull_meV_per_atom": 33, "magnetic_order": "ferromagnetic"}, "notes_on_the_results": {"notes": ["Within 1.5 eV of the Fermi level the density of states, per eV and atom and averaged over about 0.1 eV, is highest (1.18) at −0.50 eV. It stays above half of that from −0.88 to −0.28 eV. Within 1.5 eV of the Fermi level it is lowest (0.17) at +0.90 eV.", "The remaining notes are on the crystal's structure and ground state.", "The crystal lies 33 meV per atom above another structure of this formula, one built by analogy with a form of CaRhO₃, in space group Cmcm.", "The Rh ions lie on a symmetry axis and, by a rough count from the net moment, may have their d level partly filled, and no run started from a Jahn–Teller distortion that alternates from ion to ion. So r²SCAN could have missed a gap that needs such a distortion, or an order of the orbitals or charges.", "The ground state leaves out spin–orbit coupling, which is strong on Rh, and can change or remove the moments, and with them the order and any gap."]}, "run_times": {"this_property": ["Our DFT code, r²SCAN single point with density of states, 2 runs (10 atoms, 9×9×9 k-mesh, 17×17×17 k-mesh for the density of states, spin-polarised): 49 to 51 s each on 16 vCPUs (Intel Xeon).", "Of these, the runs added for the analysis of the shells (methods run: r²SCAN) used 14 vCPU-minutes.", "Of these, the runs added for the analysis of the Fermi level (methods run: r²SCAN) used 13 vCPU-minutes.", "A calculation may also rest on runs that weren't added for it."]}}